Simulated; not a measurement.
{"formula": "Li4(OH)3Cl", "space_group": "P2_1/m", "property": "a calculation that gave no result", "of": {"calculation": "Bader's analysis"}, "method": {"name": "Bader's analysis, for the crystal as relaxed in r²SCAN", "program": "dft"}, "notes": ["The remaining notes are on the crystal's structure and ground state.", "The gap in r²SCAN is typically 20 to 30% too narrow, by our tests."], "structure": {"cell": {"a": 5.345, "b": 7.342, "c": 6.177, "beta": 93.39}, "sites": [["Li", "2e", 0.0696, 0.25, 0.419], ["Li", "2e", 0.3933, 0.25, 0.1693], ["Li", "4f", 0.3516, 0.5162, 0.6435], ["O", "2e", 0.751, 0.25, 0.2483], ["O", "4f", 0.2864, 0.0499, 0.3443], ["H", "2e", 0.8361, 0.25, 0.115], ["H", "4f", 0.187, 0.5384, 0.2625], ["Cl", "2e", 0.1733, 0.25, 0.8207]], "relaxed_in": "r²SCAN", "starting_structure": "a calculated one from the Materials Project"}, "ground_state": {"method": "r²SCAN", "program": "dft", "energy_above_hull_meV_per_atom": 0, "magnetic_order": "none"}, "notes_on_the_results": {"notes": ["The DFT code has no result, since this run didn't finish."]}, "run_times": {"this_calculation": ["r²SCAN single point with Bader charges, stopped by an error, 3 runs (22 atoms, 160 k-points): 45 to 59 s each on 16 vCPUs (AMD EPYC), summing to 2.6 min."]}}